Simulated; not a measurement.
{"conductor": "TiSi2 (C54)", "space_group": "Fddd", "boundary": "(113) twin boundary", "disorientation_deg": 69, "guest": "Co in place of Si", "series": ["The resistance that guests add to the (113) twin boundary of TiSi2 (C54)", "The resistance that Co adds to conductors' grain boundaries"], "method": "Landauer transmission at zero bias between two semi-infinite perfect crystals, from plane-wave PAW DFT in our DFT code, in r²SCAN, PBEsol and LAK (the meta-GGA of Lebeda, Aschebrock and Kümmel), all on one structure. The junction's potential comes from a slab of 128 atoms, with about 15 Å or more of each crystal, k-points that span 38 Å or more, a Gaussian smearing of 0.1 eV and no search for lower electronic states. Each crystal's potential comes from a bulk run of its own. The plane waves fade out smoothly around 510 eV in r²SCAN, 390 eV in PBEsol and 570 eV in LAK. The conductance per area, G, is averaged over the electrons' energies at 300 K, with the atoms at rest, and is summed over 863 inequivalent k-points in r²SCAN, which the program refined. With G₁ and G₂ the perfect crystals' ballistic conductances, the specific resistance is 1/G − (1/G₁ + 1/G₂)/2, a formula that takes the arriving electrons' directions to be randomised. 1 fΩ m² is 10⁻¹⁵ Ω m². Those sizes and methods are of the cell with 2.79 guests per nm². The clean boundary has the same cutoffs, in its own repeat.", "structure_found_by": "The clean boundary is flat, ordered and at 0 K. 7,218 trials on interatomic potentials, ranked by the learned potential PET-MAD, proposed its forms, at the crystal's own composition. r²SCAN relaxed the best in a periodic bicrystal, whose boundaries are about 14 Å apart, and this is the lowest that ended soundly, or the simplest that ties with it. It was then set between two perfect crystals at r²SCAN's lattice, which were held at the offset of that bicrystal's grains, and r²SCAN relaxed the 20 Å between them again, in a slab with about 7 Å or more of each. At 1.4 guests per nm², a learned potential proposed the guest's sites, r²SCAN relaxed 6 of them, and the lowest sound one was taken. Each denser cell starts from that site in a smaller repeat, with no new search, so it needn't be the lowest form at its coverage, and whether it would form wasn't calculated. Every cell was relaxed as a bicrystal with guests at one of its two boundaries, whose grains could part and slide, and then between perfect crystals as the clean one was. The guests are an ordered array, and not a random one. The dilute guest had no moment over 0.1 μB, so no cell has spin.", "tests": "On 15 ordered grain boundaries in 11 conductors, 25 Å of each crystal in the slab changed the resistance by at most 0.5%. Relaxing a region about 10 Å thicker around each of those boundaries changed its resistance by at most 2%. As a second code, SIESTA with TBtrans repeated 200 of our smaller ordered boundaries in PBEsol, on the same structures and by the same formula. Of those, 95 had a guest, and 183 were drawn at random. It gave no result on 2 more. Our DFT code's whole resistance differed from SIESTA's by a median 1.3%, and by at most 20%. In seven null tests, in which the guest was the host's own atom in a shaken supercell, the resistance came within 1.5% of the clean boundary's, and our margin for a real change is twice that. Without the refined run, what the guests add in the main method moved by a median 0.2% of the clean boundary's resistance, and by at most 3%, in 51 cells of 19 cases. A null test at copper's coherent twin was then 3.6% off, so without that run the margin is 7% at a boundary that reflects under a tenth.", "lab_check": "We found no usable measurement of what a known amount of an impurity adds to a boundary's resistance. On elemental metals' clean boundaries this method missed its lab check, as in earlier studies, since real polycrystals resisted up to several times as much.", "the_dilute_site": {"about": "A negative energy favours the boundary over the guest's lowest such site in the bulk. In 20 tests, twice the area moved such an energy by about 0.04 eV on average (3 to 6% of the mean size), and by 0.2 eV at most. The lab check above isn't of these energies.", "sort": "in place of Si", "distance_from_the_boundary's_plane_A": 0.91, "segregation_energy_eV": {"r²SCAN": -2.51, "PBEsol": -2.61, "RPBE": -2.41}}, "by_coverage": [{"guests_per_nm2": 1.4, "guests'_spacing_along_their_rows_and_between_those_A": [8.3, 8.6], "doubts": ["Some of these results are doubtful; see the notes after them."], "results": {"r²SCAN": {"specific_resistance_fOhm_m2": 1.92, "conductance_per_fOhm_m2": 0.2792, "perfect_crystal's_ballistic_conductance_per_fOhm_m2": 0.601, "percent_of_channels_reflected": 53.5, "program's_estimate_of_the_k_sum's_error_in_the_conductance_percent": 0.8}, "PBEsol": {"specific_resistance_fOhm_m2": 1.89, "conductance_per_fOhm_m2": 0.2815, "perfect_crystal's_ballistic_conductance_per_fOhm_m2": 0.6, "percent_of_channels_reflected": 53.1, "program's_estimate_of_the_k_sum's_error_in_the_conductance_percent": 0.8}, "LAK": {"specific_resistance_fOhm_m2": 1.9, "conductance_per_fOhm_m2": 0.2812, "perfect_crystal's_ballistic_conductance_per_fOhm_m2": 0.605, "percent_of_channels_reflected": 53.5, "program's_estimate_of_the_k_sum's_error_in_the_conductance_percent": 0.8}}, "clean_boundary's_specific_resistance_fOhm_m2": {"r²SCAN": 1.67, "PBEsol": 1.66, "LAK": 1.66}, "added_resistance_fOhm_m2": {"r²SCAN": 0.25, "PBEsol": 0.23, "LAK": 0.24}, "added_as_percent_of_the_clean": {"r²SCAN": 15, "PBEsol": 14, "LAK": 15}, "agreement": "All 3 methods with a value have it raise the resistance, by 14% to 15%.", "in_r²SCAN": {"guest's_neighbours_within_1.25_times_its_shortest_bonds_A": {"Si": [2.23, 2.25, 2.26, 2.3, 2.33, 2.49], "Ti": [2.56, 2.74]}, "widening_over_the_clean_boundary_A": -0.09, "grains'_slide_from_the_start_A": 0.37, "largest_change_in_a_distance_under_3.5_A_from_the_start_A": 0.24, "guest's_Bader_charge_e": -1.06}, "notes_on_the_results": {"doubts": ["From its start at the searched site the grains slid by 0.4 Å, and neighbours' distances changed by up to 0.2 Å. So the boundary has changed its form, and the added resistance includes that.", "In r²SCAN and PBEsol and LAK this cell or the clean one lacks the second, refined self-consistent run, so their difference is less sure."]}}, {"guests_per_nm2": 2.79, "guests'_spacing_along_their_rows_and_between_those_A": [4.8, 7.5], "doubts": ["Some of these results are doubtful; see the notes after them."], "results": {"r²SCAN": {"specific_resistance_fOhm_m2": 1.66, "conductance_per_fOhm_m2": 0.3004, "perfect_crystal's_ballistic_conductance_per_fOhm_m2": 0.6, "percent_of_channels_reflected": 50.0, "program's_estimate_of_the_k_sum's_error_in_the_conductance_percent": 0.6}, "PBEsol": {"specific_resistance_fOhm_m2": 1.65, "conductance_per_fOhm_m2": 0.302, "perfect_crystal's_ballistic_conductance_per_fOhm_m2": 0.6, "percent_of_channels_reflected": 49.7, "program's_estimate_of_the_k_sum's_error_in_the_conductance_percent": 0.6}, "LAK": {"specific_resistance_fOhm_m2": 1.67, "conductance_per_fOhm_m2": 0.3009, "perfect_crystal's_ballistic_conductance_per_fOhm_m2": 0.604, "percent_of_channels_reflected": 50.2, "program's_estimate_of_the_k_sum's_error_in_the_conductance_percent": 0.6}}, "clean_boundary's_specific_resistance_fOhm_m2": {"r²SCAN": 1.67, "PBEsol": 1.66, "LAK": 1.66}, "added_resistance_fOhm_m2": {"r²SCAN": -0.01, "PBEsol": -0.01, "LAK": 0.01}, "added_as_percent_of_the_clean": {"r²SCAN": 0, "PBEsol": -1, "LAK": 0}, "agreement": "The change is within our margin of 3% in every method.", "in_r²SCAN": {"guest's_neighbours_within_1.25_times_its_shortest_bonds_A": {"Si": [2.24, 2.25, 2.27, 2.28, 2.31, 2.8], "Ti": [2.58, 2.74]}, "widening_over_the_clean_boundary_A": -0.18, "grains'_slide_from_the_start_A": 0.84, "largest_change_in_a_distance_under_3.5_A_from_the_start_A": 0.82, "guest's_Bader_charge_e": -0.98}, "notes_on_the_results": {"doubts": ["From its start at the searched site the grains slid by 0.8 Å, and neighbours' distances changed by up to 0.8 Å. So the boundary has changed its form, and the added resistance includes that.", "In r²SCAN and PBEsol and LAK this cell or the clean one lacks the second, refined self-consistent run, so their difference is less sure."]}}], "the_boundary": {"about": "In r²SCAN, for the clean boundary in the periodic bicrystal. A bond joins unlike atoms within 3.47 Å. An atom is disturbed if its neighbours lie, as a root mean square, over a tenth of the shortest bond from their places in either grain.", "lattice_constants_A": [4.779, 8.228, 8.521], "energy_J_m2": 1.369, "excess_volume_A3_per_A2": 0.21, "repeat's_area_A2": 35.8, "the_boundary's_plane_is": "no mirror or glide plane", "disturbed_atoms_per_nm2": 33.5, "net_bonds_missing_per_nm2": 5.6, "shortest_distances_A": {"bicrystal": {"Si–Si": 2.27, "Si–Ti": 2.44, "Ti–Ti": 3.12}, "bulk": {"Si–Si": 2.52, "Si–Ti": 2.55, "Ti–Ti": 3.19}}}, "structure_at_2.79_guests_per_nm2": {"guest's_place_among_the_atoms_between_counted_from_0": 28, "repeat_in_the_plane_A": [[4.7576, 0.0, 0.0], [-1.1574, 7.5218, 0.0]], "lower_crystal": {"fills_the_heights_below_A": 4.012, "vectors_A": [[-4.7576, 0.0, 0.0], [1.1574, -7.5218, 0.0], [-2.3574, 3.4055, 2.3408]], "atoms_A": [["Ti", 4.77, 3.454, 8.986], ["Ti", 5.949, 2.958, 6.06], ["Si", 8.284, 1.909, 2.754], ["Si", 5.972, 3.016, 3.515], ["Si", 8.35, 1.809, 5.27], ["Si", 3.548, 4.108, 6.85]]}, "atoms_between_A": [["Ti", 3.569, 4.167, 4.301], ["Si", 1.15, 0.699, 4.506], ["Si", 1.167, 5.311, 5.087], ["Si", 3.595, 1.809, 5.264], ["Si", 3.615, 6.421, 5.855], ["Ti", 1.197, 2.957, 6.059], ["Ti", 2.374, 0.048, 6.64], ["Si", 3.55, 4.104, 6.847], ["Si", -0.026, 1.197, 7.431], ["Si", 1.229, 5.214, 7.598], ["Si", 2.421, 2.305, 8.195], ["Ti", 3.592, 6.365, 8.399], ["Ti", 0.015, 3.459, 8.991], ["Si", 2.353, -0.009, 9.182], ["Si", 2.359, 4.592, 9.738], ["Si", 0.058, 1.096, 9.94], ["Si", 0.078, 5.707, 10.55], ["Ti", 2.408, 2.236, 10.751], ["Ti", 2.443, 6.859, 11.283], ["Si", -0.004, 3.418, 11.551], ["Si", 1.166, 0.43, 12.124], ["Si", 2.44, 4.498, 12.217], ["Si", 3.726, 1.635, 12.859], ["Ti", -0.036, 5.576, 13.176], ["Ti", 1.364, 2.628, 13.589], ["Si", 2.258, 6.846, 13.76], ["Si", 1.977, 4.715, 14.775], ["Si", 1.28, 0.304, 14.804], ["Co", 3.398, 1.202, 15.058], ["Ti", -0.42, 3.563, 15.474], ["Ti", 3.283, 6.409, 16.086], ["Si", 1.972, 2.535, 16.183], ["Si", 0.844, 5.35, 16.848], ["Si", 4.448, 1.293, 17.04], ["Si", 3.197, 4.198, 17.627], ["Ti", 2.046, 0.194, 17.688], ["Ti", 0.858, 3.092, 18.383], ["Si", 3.271, 6.559, 18.592], ["Si", 3.253, 1.927, 19.15], ["Si", 0.837, 5.447, 19.354], ["Si", 0.836, 0.818, 19.91], ["Ti", 3.237, 4.294, 20.153], ["Ti", 2.072, 7.2, 20.725], ["Si", 0.894, 3.136, 20.926], ["Si", -0.295, 6.052, 21.517], ["Si", 3.191, 2.033, 21.683], ["Si", 2.016, 4.942, 22.278], ["Ti", 0.837, 0.885, 22.463], ["Ti", -0.337, 3.791, 23.06], ["Si", 2.081, 7.259, 23.269], ["Si", 2.063, 2.639, 23.853], ["Si", -0.358, 6.15, 24.025]], "upper_crystal": {"fills_the_heights_above_A": 24.319, "vectors_A": [[4.7576, 0.0, 0.0], [-1.1574, 7.5218, 0.0], [2.3574, -3.4055, 2.3408]], "atoms_A": [["Ti", -0.338, 3.792, 23.061], ["Ti", -1.517, 4.288, 20.135], ["Si", -3.852, 5.337, 16.829], ["Si", -1.539, 4.231, 17.589], ["Si", -3.918, 5.437, 19.345], ["Si", 0.885, 3.139, 20.925]]}}, "run_times": ["r²SCAN relaxation between two leads, in our DFT code (88 atoms): 13 s on one H200.", "r²SCAN relaxation of a bicrystal and its third vector, in our DFT code (144 atoms): 21 s on one H100.", "r²SCAN relaxation of a bicrystal and its third vector, in our DFT code (144 atoms): 209 s on 32 vCPUs (AMD EPYC 9755).", "r²SCAN relaxation between two leads, in our DFT code (176 atoms): 18 s on one H100.", "r²SCAN transmission in our DFT code, 2 runs (128 to 256 atoms): 115 to 227 s each on one H100.", "PBEsol transmission in our DFT code, 2 runs (128 to 256 atoms): 85 to 177 s each on one H100.", "LAK transmission in our DFT code, 2 runs (128 to 256 atoms): 166 to 280 s each on one H100.", "r²SCAN transmission in our DFT code (128 atoms): 2,328 s on 32 vCPUs (AMD EPYC 9755).", "PBEsol transmission in our DFT code (128 atoms): 2,502 s on 32 vCPUs (Intel Xeon).", "LAK transmission in our DFT code (128 atoms): 3,132 s on 32 vCPUs (Intel Xeon).", "r²SCAN relaxation of a bicrystal and its third vector, in our DFT code, 2 runs (72 atoms): 104 to 385 s each on 16 vCPUs (Intel Xeon, Intel Xeon 6975P-C).", "r²SCAN relaxation between two leads, in our DFT code (88 atoms): 201 s on 32 vCPUs (AMD EPYC 9755)."]}